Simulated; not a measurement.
{"formula": "La3Ga2Si", "space_group": "Pnma", "property": "relaxed structure and formation energy", "method": {"name": "r²SCAN", "program": "dft", "known_error": "On alloys and other crystals with few anions or none in our tests, it missed measured formation enthalpies by 0.05 eV per atom and volumes by 1.5% on average. Its competing phases and elements may have used any of our builds. Put on one zero, their energies agreed within 0.13 meV per atom in nine of ten, but about one magnetic run in fifty ended in another state."}, "notes": ["A learned potential took the relaxation's first steps, and DFT finished it. No distortion of lower symmetry was looked for, except any that an order of spins or orbitals brings, so the crystal may be unstable against one.", "The hull is built from a list of measured and predicted phases of these elements, in the same method. Most of those were relaxed by a learned potential and then loosely by DFT, which in a few left the potential's cell as it was.", "The states at the Fermi level are averaged over about 0.1 eV.", "A label such as La1 counts that element's sites, in the structure's order.", "The formation energy is relative to double hcp La, α-Ga and diamond Si.", "Our list of phases has no other structure of this formula, so none was compared."], "caution": "Some of these results are doubtful; see the notes after them.", "structure": {"cell": {"a": 12.419, "b": 4.234, "c": 12.763}, "sites": [["La", "4c", 0.0717, 0.25, 0.1268], ["La", "4c", 0.1993, 0.25, 0.7939], ["La", "4c", 0.3866, 0.25, 0.0558], ["Ga", "4c", 0.3051, 0.25, 0.4861], ["Ga", "4c", 0.4642, 0.25, 0.8126], ["Si", "4c", 0.1367, 0.25, 0.3712]], "relaxed_in": "r²SCAN", "before_relaxation": {"source": "a calculated one from the Alexandria database", "space_group": "Pnma", "cell": {"a": 12.478, "b": 4.171, "c": 12.709}, "sites": [["La", "4c", 0.0658, 0.25, 0.123], ["La", "4c", 0.2058, 0.25, 0.7835], ["La", "4c", 0.385, 0.25, 0.0526], ["Ga", "4c", 0.3081, 0.25, 0.4806], ["Ga", "4c", 0.4691, 0.25, 0.8108], ["Si", "4c", 0.1336, 0.25, 0.369]]}}, "values": {"formation_energy_eV_per_atom": -0.671, "energy_above_hull_meV_per_atom": 80, "cohesive_energy_eV_per_atom": 4.36, "band_gap_eV": 0.0, "states_at_fermi_level_per_eV_per_atom": 0.58, "unenhanced_sommerfeld_coefficient_mJ_per_K2_per_mol_of_atoms": 1.38, "density_g_per_cm3": 5.78, "volume_Å3_per_atom": 27.96, "magnetic_order": "ferromagnetic", "kind_of_order_is_decided_in_this_method": false, "net_moment_μB_per_formula_unit": 1.1, "dimensions_of_bonding": 3, "is_polar": false, "nearest_neighbours_Å": {"Ga–Si": 2.55, "La–Si": 3.1, "La–Ga": 3.17}, "neighbours": {"La1": "5 Ga (2 at 3.17, 2 at 3.21 and 1 at 3.61 Å), 1 Si at 3.22 Å and 9 La at 4.01 to 4.26 Å", "La2": "2 Si at 3.10 Å, 4 Ga (1 at 3.22, 2 at 3.24 and 1 at 3.30 Å) and 2 La at 3.85 Å", "La3": "3 Si (2 at 3.18 and 1 at 3.24 Å), 5 Ga (1 at 3.25, 2 at 3.28 and 2 at 3.31 Å) and 6 La at 3.80 to 4.07 Å", "Ga1": "1 Si at 2.55 Å and 7 La at 3.17 to 3.61 Å", "Ga2": "2 Si at 2.57 Å (111° apart) and 7 La at 3.21 to 3.30 Å", "Si": "3 Ga (1 at 2.55 and 2 at 2.57 Å) and 6 La at 3.10 to 3.24 Å"}, "lowest_mixture_of_other_formulas": [{"formula": "La2GaSi", "space_group": "P2_1/m", "share_of_atoms": 0.667, "formation_energy_eV_per_atom": -0.782, "structure_is_from": "Alexandria"}, {"formula": "LaGa", "space_group": "Cmcm", "share_of_atoms": 0.333, "formation_energy_eV_per_atom": -0.69, "structure_is_from": "the Materials Project"}], "energy_above_that_mixture_meV_per_atom": 80}, "notes_on_the_results": {"notes": ["The magnetic order is undecided, since a rougher run with opposed spins, which are slight within the atomic spheres, ended near or below parallel spins and wasn't followed up. DFT often gives a metal weak moments that the real one lacks, so this one's may not be real."]}, "run_times": {"relaxation_and_ground_state": ["The learned potential PET-MAD, first guess at the structure, which DFT may not use (24 atoms): 11 s on 4 vCPUs (AMD EPYC).", "r²SCAN single point, 2 runs (24 atoms): 48 s (48 k-points, light settings) and 2.5 min (20 k-points, spin-polarised) on 4 vCPUs (Intel Xeon).", "r²SCAN single point, 9 runs: from 30 s (24 atoms, 48 k-points, spin-polarised, light settings) to 2.3 min (24 atoms, 144 k-points, spin-polarised) on 16 vCPUs, summing to 10 min.", "r²SCAN relaxation, 2 runs (24 atoms, 81 k-points, 6 steps): 58 s and 2.5 min (spin-polarised) on 16 vCPUs (Intel Xeon).", "r²SCAN single point with band energies (24 atoms, 144 k-points, bands at 74 k-points, spin-polarised): 3.4 min on 16 vCPUs (Intel Xeon).", "Together these used 4.8 vCPU-hours."]}}